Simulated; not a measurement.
{"fragment": "SiH2Cl", "formula": "SiH2Cl", "covered_by": "N(CH3)2*, 6 in the cell, or 3.9 a nm²", "face": "TaSi₂(10-12)", "about": "Part of a network of reactions for the thermal atomic layer deposition of TaSi2 on itself. The slab was cut from the crystal at rev-vdW-DF2's lattice (a = 4.800, c = 6.586 Å), and is 7.6 Å thick, with its lowest 52% of atoms held and Si outermost. In rev-vdW-DF2 it had the lowest surface energy of 24 endings of 6 low-index faces that aren't polar, each in its smallest cell, at chemical potentials midway between those of the film's equilibria with its two neighbouring solids. In rev-vdW-DF2's tests of this slab with Cl, CO and an adatom, a finer k-mesh than the energies' moved an energy of adsorption by up to 0.009 eV (0.6%), a wider cell (where the site was the same) by 0.01 eV (0.7%), and more held layers by 0.06 eV (3.8%), where the percentages are of those energies' mean size.", "method": "Plane-wave PAW DFT in our DFT code. rev-vdW-DF2 made the structures and vibrations, from starts that learned potentials proposed, and r²SCAN+rVV10, optB88-vdW and RPBE are single points on those structures. optB88-vdW is close kin to rev-vdW-DF2, so their agreement shows little. RPBE has no dispersion, so it binds large fragments too weakly, to the slab and to each other. A star marks what is adsorbed. Energies are electronic, with no zero-point energy unless they say so. PET-MAD ran with D3 dispersion. The slab is Ta27Si60, with its lowest 45 atoms held, in a cell of 1.53 nm² by 25 Å, with a dipole correction. Its k-mesh is 2×2 shifted for structures and 3×3 shifted for energies, which are extrapolated from a Gaussian smearing of 0.2 eV. Each energy had a search for lower electronic states. rev-vdW-DF2's also tested for a magnet, and the other methods have spin only where it found one. In a bond or a structure the slab's atoms are marked (s) and the layer's (l), and z is from the slab's highest atom under the layer alone. Atoms count as bonded within 1.22 times the sum of their covalent radii plus 0.1 Å, and hollows of different stacking aren't told apart. Wavenumbers are with the slab held still, so by the reduced mass the stretch of a bond to one of its atoms is too low, by up to about half where that atom is much the lighter. The layer is held still too, so the stretch of a heavy atom's bond to one of its light atoms can be several times too low. The layer's copies are spectators, and whatever the equation names is added to them. Every structure has that same count, which stay whole on the slab but are arranged anew, and its energy is taken against the layer alone, as its own search arranged it, which needn't be the lowest way. What is added can squeeze the spectators into the rest of a small cell, which can cost more than on a wide face at this coverage. Only a metal atom that is added, bare or in a complex, may bond to spectators, and not if one of its ligands is their like. Any other bond to one counts as another species, and so as another step. Whether such a layer would form, or last at a process's temperature, isn't tested here.", "the_layer_alone_in_rev-vdW-DF2": {"copies_by_their_bonds": {"N to 1 Si and 1 Ta": 3, "N to 1 Si": 3}}, "known_errors": ["Against 9 binding energies of H, O and small molecules on Ru, Rh and Ir, derived from measurements, the mean absolute error was 0.33 eV (29% of the mean size) in rev-vdW-DF2, 0.49 (43%) in r²SCAN+rVV10, 0.33 (29%) in optB88-vdW and 0.29 (25%) in RPBE. In rev-vdW-DF2, all of them were too strong. RPBE's error is mostly that of NH₃ and two alkanes, which it binds too weakly or not at all. In rev-vdW-DF2, 7 differences between them of over 0.2 eV (0.61 on average) were 25% off, and 100% had the right sign. So rev-vdW-DF2 missed our pass mark (0.2 eV and 25%, with differences under 50% off and 85% right in sign). Trends between faces are barely tested. No measured case had a halogen, a precursor or a large ligand, or was on Mo or a compound.", "That check is of clean faces. Among spectators only two values were checked, water's binding among O on Ru and CO's barrier to burning among O on Rh (with 0.44 of a layer, against the measured 0.5), and the mean absolute error was 0.18 eV (20% of the mean size) in rev-vdW-DF2, 0.33 (37%) in r²SCAN+rVV10, 0.18 (21%) in optB88-vdW and 0.27 (30%) in RPBE. These are too few for a pass.", "A lower arrangement may exist. A fragment that is no step's reactant has seldom had such a start.", "Of 161 random states and tops on covered faces, a search twice as long from another seed found one lower by over 0.1 eV for 29 (18%), by 1.12 eV at most, and only a higher one for 25. It found one for 1 of the 2 that had none.", "In 14 random cases with no spin in the narrower cells, VASP's r²SCAN+rVV10 gave the saddles' heights over their two ends within 0.008 eV of this program's on average (1.0% of their mean size), and 0.04 eV at worst."], "search": "The learned potential PET-MAD relaxed 62 starts, and then 48 changes to the lowest. Some were set aside, as it broke up (9 starts); one of the slab's atoms left its site (2 starts); a spectator rose out of contact with the slab (1 start); it bonded to a spectator (1 start). Another learned potential relaxed the lowest again. DFT relaxed 5 of the proposed structures.", "reaction": "SiH4(g) + HCl(g) → SiH2Cl* + 1.5 H2(g)", "its_energy_eV": {"covered": {"rev-vdW-DF2": -1.15, "r²SCAN+rVV10": -1.22, "optB88-vdW": -1.1, "RPBE": -0.08, "range": "1.14 eV, 128% of their mean size (0.12 eV without RPBE)", "signs": "agree"}, "clean": {"rev-vdW-DF2": -1.77, "r²SCAN+rVV10": -1.87, "optB88-vdW": -1.58, "RPBE": -0.99}}, "rise_from_the_clean_face_eV": {"rev-vdW-DF2": 0.61, "r²SCAN+rVV10": 0.65, "optB88-vdW": 0.48, "RPBE": 0.91, "range": "0.43 eV, 65% of their mean size (0.17 eV without RPBE)", "signs": "agree"}, "in_rev-vdW-DF2": {"bonded": "Si to 1 Si and 2 Ta; H to 1 Ta", "bonded_on_the_clean_face": "Si to 2 Si and 2 Ta; H to 1 Ta (×2)", "bonds_to_the_slab_Å": {"Si1–Ta(s)": [2.69, 2.72], "Si1–Si(s)": [2.73], "H3–Ta(s)": [1.88]}, "own_bonds_Å": {"Si1–H2": 1.5, "Si1–H3": 1.7, "Si1–Cl4": 2.2}, "bader_charge_e": -0.62, "bader_charges_e": {"Si1": 1.34, "H2": -0.64, "H3": -0.57, "Cl4": -0.75}, "work_function_eV": {"the_layer_alone": 3.4, "with_it": 3.76}, "wavenumbers_cm-1": "53 84 131 204 236 380 507 613 830 1128 1533 2069", "to_the_nearest_spectators_Å": ["H3–H(l) 1.90", "Cl4–H(l) 3.24", "Si1–N(l) 3.62"], "structure_Å": "Si1 0.00 0.00 0.92; H2 0.69 0.72 2.04; H3 1.23 -1.18 0.90; Cl4 -1.33 -1.07 2.30; Ta(s) -0.14 1.44 -1.35; Ta(s) 1.30 -1.47 -0.96; Si(s) 2.20 0.96 -0.37; H(l) 1.74 -2.29 2.36; H(l) -4.24 -2.48 2.59; N(l) 3.22 1.66 0.98"}, "run_times": ["a search for a fragment's layers with the learned potential PET-MAD (195 atoms): 5,855 s on 16 vCPUs (Intel Xeon).", "anneals by molecular dynamics, and relaxations with a learned potential, and not DFT (141 atoms): 106 s on one shared H100.", "relaxations with a learned potential, and not DFT, 2 runs (141 to 145 atoms): 1 to 2 s each on one shared H100.", "rev-vdW-DF2 relaxation of a slab in our DFT code, 10 runs (141 to 145 atoms): 187 to 733 s each on 16 vCPUs (AMD EPYC, Intel Xeon).", "rev-vdW-DF2 single point on a slab in our DFT code, with a search for lower electronic states, 3 runs (141 to 145 atoms): 39 to 784 s each on 16 vCPUs (AMD EPYC, Intel Xeon).", "a search for a fragment's poses with the learned potential PET-MAD (91 atoms): 134 s on 16 vCPUs (AMD EPYC).", "a search for a fragment's poses among spectators with the learned potential PET-MAD (145 atoms): 649 s on 16 vCPUs (AMD EPYC).", "r²SCAN+rVV10 single point on a slab in our DFT code, with a search for lower electronic states, 2 runs (141 to 145 atoms): 217 to 370 s each on 16 vCPUs (AMD EPYC).", "optB88-vdW single point on a slab in our DFT code, with a search for lower electronic states, 2 runs (141 to 145 atoms): 107 to 175 s each on 16 vCPUs (AMD EPYC, Intel Xeon).", "RPBE single point on a slab in our DFT code, with a search for lower electronic states, 2 runs (141 to 145 atoms): 70 to 116 s each on 16 vCPUs (AMD EPYC, Intel Xeon).", "rev-vdW-DF2 force constants of an adsorbate by finite differences in our DFT code (145 atoms): 997 s on 16 vCPUs (Intel Xeon)."]}